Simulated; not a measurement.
{"material": "ZrO2 with Y on 6.25% of the cation sites and Cl on 3.12% of the anion sites, stress-free", "series": ["ZrO2 with 2 Y on cation sites and 2 X on anion sites, in a cell of 32 formula units, stress-free: the element X changes", "Fluorite oxides with 2 Y on cation sites and 2 Cl on anion sites, in a cell of 32 formula units, stress-free: the host changes", "ZrO2 with 2 X on cation sites and 2 Cl on anion sites, in a cell of 32 formula units, stress-free: the element X changes", "ZrO2 with n Y on cation sites and n Cl on anion sites, in a cell of 32 formula units, stress-free: the number n changes"], "method": "Plane-wave PAW DFT in our DFT code, with static nuclei, in a neutral periodic cell of 32 formula units, Zr30Y2O62Cl2. Structures were searched with the learned potential PET-MAD, which also proposed the steps, and relaxed on r²SCAN+rVV10's forces at the k-point (¼, ¼, ¼). Values in r²SCAN, PBEsol and LDA are each relaxed again in that functional, on its own lattice, and HSE06's are single points on the r²SCAN+rVV10 structures. Energies, gaps and charges are taken on four k-points that include Γ, after a search for lower electronic states, which also tries spin in the main method, and in the others if the gap is narrow. A gap is between the last filled and the first empty level there, a defect's included. The smooth cutoff is centred at 570 eV, or 510 eV in HSE06. The cell's edges are free and its angles held. The polar phase's long axis is a, its polar and spacer layers alternate along b, and its polar axis is c. Space groups are those of the pure oxides. The starting state was tested for a plateau by relaxing its atoms further, towards 0.001 eV/Å, and then its cell if they moved, and any fall of over 0.5 meV per formula unit was kept. The reversed states and any minimum on a route weren't tested so. The cations are in one fixed quasi-random arrangement. Coordinations are Hoppe's effective ones, with their weighted bond lengths. The dopants' and vacancies' sites aren't searched again in the reversed state, so it can differ in energy. Uniform reversal is a climbing elastic band on which the rows of anions along c are held in step, as is the ions' net shift along a and b. The atoms are otherwise free. A barrier is its top over the starting state. That top wasn't tested for a second unstable direction, so a lower way may lie beside it. The polarisation is half the charge that a reversal moves along c, by Berry phases. Those phases, and the images' and the reversed state's energies, are at (¼, ¼, ¼). The steepest slope is the field along c at which the band's own path would run downhill throughout. Nothing is relaxed in a field, so it only estimates the intrinsic coercive field. Real films switch by nuclei and moving walls, at lower fields. The free path holds no atoms, and its barrier depends on the cell's size. It was searched with PET-MAD, on which its way between the saddles rests. The other methods have only the saddle that is highest in the main one.", "known_errors": ["The checks against measurements give mean differences, for r²SCAN+rVV10 unless another method is named. Our marks were set beforehand. A value's is in brackets, and changes between compositions or stresses have to be within 50% of their size, with 80% going the right way.", "The polarisation by the tetragonal route, against spontaneous ones inferred from Y-doped HfO2 films: 12% off on 3 values (mark 20%). This met our marks.", "That polarisation, against √3 times the remanent one of (111) HfO2 films with Ce, Y or Zr: 2.1 times as large on 5 values (mark 20%); the changes are 46% off; 2 of 2 go the right way. This missed our marks. A remanent value counts only the part of a film that is polar and switches.", "The steepest slope of a uniform reversal's energy against its polarisation, on the route where it's least, against the coercive fields along c of (111) HfO2 films with Ce, Y or Zr: 7.7 times as large on 5 values (mark 50%). This missed our marks. Films switch by nuclei and moving walls.", "Barriers have no measured values. Other dopants weren't checked, nor the effects of vacancies or strain.", "VASP's r²SCAN+rVV10 differs by 4% on 22 barriers (of 74 meV per formula unit on average).", "In undoped crystals, on 24 barriers (of 106 meV per formula unit on average), the differences from the RPA are 5% for r²SCAN+rVV10, 7% for r²SCAN, 5% for PBEsol, 9% for LDA and 12% for HSE06.", "The free path is searched twice, the second time harder, and the lower sound one is kept. ", "Our DFT code warns that the Berry phases' mesh is coarse, but 2×2×4 k-points changed 15 polarisations by 0.3% at most.", "Another quasi-random arrangement of the dopants changed 48 uniform barriers by 11% on average, and 37 meV per formula unit at most."], "doubts": ["Some of these results are doubtful; see the notes after them."], "starting_state": {"r²SCAN+rVV10": {"a_b_c_A": [5.313, 5.113, 5.123], "volume_per_cation_site_A3": 34.79, "by_element": {"Y": {"coordination": 6.5, "bond_A": 2.28, "bader_charge_e": 2.24}, "Zr": {"coordination": 6.6, "bond_A": 2.151, "bader_charge_e": 2.68}, "O": {"coordination": 3.4, "bond_A": 2.153, "bader_charge_e": -1.35}, "Cl": {"coordination": 3.1, "bond_A": 2.521, "bader_charge_e": -0.7}}, "mean_anion_shifts_from_fluorite_A": {"tetragonal_along_a": 0.362, "polar_along_c": 0.303, "antipolar_along_c": 0.306}}, "gap_eV": {"r²SCAN+rVV10": 4.29, "HSE06": 5.39}}, "uniform_reversal": {"by the tetragonal structure": {"motion": "The threefold oxygens go back through their fluorite sites, and the same layers end polar.", "barrier_meV_per_formula_unit": {"r²SCAN+rVV10": 68.2, "r²SCAN": 65.0, "PBEsol": 63.0, "LDA": 57.8, "HSE06": 65.4}, "polarisation_uC_per_cm2": {"r²SCAN+rVV10": 51.4, "r²SCAN": 49.1, "PBEsol": 52.0, "LDA": 54.4}, "steepest_slope_as_a_field_there_and_back_MV_per_cm": {"r²SCAN+rVV10": [12.3, 9.7], "r²SCAN": [11.2, 8.8], "PBEsol": [12.2, 9.4], "LDA": [12.3, 9.7]}, "reversed_state's_energy_meV_per_formula_unit": {"r²SCAN+rVV10": 4.4, "r²SCAN": 3.5, "PBEsol": 3.7, "LDA": 4.8}, "r²SCAN+rVV10": {"band": "It began as a straight one by the undistorted tetragonal structure, since a band by way of the relaxed tetragonal minimum was higher.", "anions'_mean_travel_against_the_cations_A": 0.6, "effective_charge_of_an_anion_over_that_travel_e": -1.86, "images": {"charge_switched_uC_per_cm2": [0.0, 7.6, 14.9, 22.9, 32.9, 44.5, 51.1, 57.5, 67.8, 78.4, 87.4, 95.3, 102.9], "energy_meV_per_formula_unit": [0.0, 7.6, 25.0, 45.1, 58.3, 63.5, 68.1, 59.9, 51.4, 43.2, 27.0, 11.2, 4.4], "largest_force_left_eV_per_A": 0.06}}, "top": {"r²SCAN+rVV10": {"a_b_c_A": [5.28, 5.153, 5.134], "volume_per_cation_site_A3": 34.93, "by_element": {"Y": {"coordination": 7.4, "bond_A": 2.316, "bader_charge_e": 2.26}, "Zr": {"coordination": 6.2, "bond_A": 2.142, "bader_charge_e": 2.68}, "O": {"coordination": 3.2, "bond_A": 2.148, "bader_charge_e": -1.35}, "Cl": {"coordination": 3.7, "bond_A": 2.526, "bader_charge_e": -0.68}}, "mean_anion_shifts_from_fluorite_A": {"tetragonal_along_a": 0.287, "polar_along_c": 0.005, "antipolar_along_c": 0.006}}, "gap_eV": {"r²SCAN+rVV10": 4.11, "HSE06": 5.19}}}, "with the layers changing roles": {"motion": "The spacer layers turn polar as the polar ones turn into spacers. Halfway is the Pbcn structure, or the tetragonal one where the antipolar shift vanishes.", "barrier_meV_per_formula_unit": {"r²SCAN+rVV10": 90.5, "r²SCAN": 61.4, "HSE06": 46.4}, "HSE06_along_the_band": {"about": "The r²SCAN+rVV10 top is image 7, where the start is 0. HSE06 was run on each inner image whose r²SCAN+rVV10 energy over the start is positive and exceeds 80% of HSE06's at that top, and its highest counts as its top. Its own path wasn't relaxed.", "energy_by_image_meV_per_formula_unit": {"2": 18.5, "3": 32.4, "4": 38.8, "5": 36.4, "6": 31.1, "7": 34.0, "8": 31.0, "9": 43.6, "10": 46.4, "11": 43.3, "the band's end": 44.1}}, "another_way": "In r²SCAN+rVV10 this band keeps an antipolar shift halfway, as the Pbcn structure does. A second band to the same state, begun by the tetragonal structure, has a barrier of 67.1 meV per formula unit. So this route's other values aren't for the lowest way to that state.", "polarisation_uC_per_cm2": {"r²SCAN+rVV10": 45.1, "r²SCAN": 42.3, "PBEsol": 45.9, "LDA": 48.0}, "steepest_slope_as_a_field_there_and_back_MV_per_cm": {"r²SCAN": [8.7, 3.7]}, "reversed_state's_energy_meV_per_formula_unit": {"r²SCAN+rVV10": 55.9, "r²SCAN": 47.6, "PBEsol": 51.6, "LDA": 60.2}, "no_field": "In r²SCAN+rVV10, PBEsol and LDA the band takes another way, or is too irregular for one.", "antipolar_shift_near_halfway_A": {"r²SCAN+rVV10": 0.33, "r²SCAN": 0.34, "PBEsol": 0.07, "LDA": 0.05}, "r²SCAN+rVV10": {"anions'_mean_travel_against_the_cations_A": 0.518, "effective_charge_of_an_anion_over_that_travel_e": -1.89, "images": {"charge_switched_uC_per_cm2": [0.0, 9.6, 19.9, 30.0, 38.3, 46.0, 54.6, 56.2, 53.4, 61.7, 71.2, 80.9, 90.2], "energy_meV_per_formula_unit": [0.0, 11.0, 35.2, 60.4, 78.9, 87.9, 90.6, 90.7, 90.3, 88.5, 77.8, 63.4, 55.9], "largest_force_left_eV_per_A": 0.04}}, "top": {"r²SCAN+rVV10": {"a_b_c_A": [5.649, 5.08, 5.217], "volume_per_cation_site_A3": 37.43, "by_element": {"Y": {"coordination": 5.7, "bond_A": 2.249, "bader_charge_e": 2.26}, "Zr": {"coordination": 5.6, "bond_A": 2.096, "bader_charge_e": 2.68}, "O": {"coordination": 2.8, "bond_A": 2.102, "bader_charge_e": -1.35}, "Cl": {"coordination": 3.4, "bond_A": 2.581, "bader_charge_e": -0.72}}, "mean_anion_shifts_from_fluorite_A": {"tetragonal_along_a": 0.512, "polar_along_c": -0.023, "antipolar_along_c": 0.324}}, "gap_eV": {"r²SCAN+rVV10": 4.71, "HSE06": 5.83}}}, "across the cation planes": {"motion": "The threefold oxygens go on through a plane of cations, by the Pbcm structure. That moves charge the opposite way to the other two routes.", "barrier_meV_per_formula_unit": {"r²SCAN+rVV10": 106.3, "r²SCAN": 116.5, "PBEsol": 110.0, "LDA": 108.3, "HSE06": 134.1}, "polarisation_uC_per_cm2": {"r²SCAN+rVV10": 62.1, "r²SCAN": 63.7, "PBEsol": 62.1, "LDA": 61.8}, "steepest_slope_as_a_field_there_and_back_MV_per_cm": {"r²SCAN+rVV10": [12.0, 11.8], "r²SCAN": [12.8, 12.5], "PBEsol": [12.7, 12.4], "LDA": [12.9, 12.7]}, "reversed_state's_energy_meV_per_formula_unit": {"r²SCAN+rVV10": 1.6, "r²SCAN": 1.8, "PBEsol": 1.5, "LDA": 1.4}, "r²SCAN+rVV10": {"anions'_mean_travel_against_the_cations_A": 0.675, "effective_charge_of_an_anion_over_that_travel_e": -2.0, "images": {"charge_switched_uC_per_cm2": [0.0, 8.5, 18.8, 31.5, 46.2, 62.1, 79.4, 94.3, 106.5, 116.2, 124.2], "energy_meV_per_formula_unit": [0.0, 6.9, 28.7, 61.7, 93.0, 106.1, 91.3, 59.4, 28.3, 1.6], "largest_force_left_eV_per_A": 0.04}}, "top": {"r²SCAN+rVV10": {"a_b_c_A": [5.343, 5.051, 5.055], "volume_per_cation_site_A3": 34.11, "by_element": {"Y": {"coordination": 6.0, "bond_A": 2.269, "bader_charge_e": 2.23}, "Zr": {"coordination": 6.1, "bond_A": 2.132, "bader_charge_e": 2.67}, "O": {"coordination": 3.1, "bond_A": 2.125, "bader_charge_e": -1.34}, "Cl": {"coordination": 3.4, "bond_A": 2.583, "bader_charge_e": -0.71}}, "mean_anion_shifts_from_fluorite_A": {"tetragonal_along_a": 0.376, "polar_along_c": 0.633, "antipolar_along_c": 0.632}}, "gap_eV": {"r²SCAN+rVV10": 4.31, "HSE06": 5.31}}}}, "easiest_uniform_route": {"r²SCAN+rVV10": "with the layers changing roles or by the tetragonal structure (within 2 meV)", "r²SCAN": "with the layers changing roles", "note": "r²SCAN+rVV10 counts the second band with the layers changing roles. The other methods have only the first bands."}, "lowest_free_path_found": {"search": "PET-MAD relaxed 22 paths, towards 3 reversed states. The one that was kept, by its r²SCAN+rVV10 top, began as the route across the cation planes, taken by single rows of oxygen. It has 3 high summits in PET-MAD, of which r²SCAN+rVV10 refined 2. No path began from the second, lower band with the layers changing roles, which might have led to a lower one.", "barrier_meV_per_formula_unit": {"r²SCAN+rVV10": 38.4, "r²SCAN": 42.8, "PBEsol": 39.1, "LDA": 38.2, "HSE06": 49.0}, "PET-MAD": {"deepest_well_on_the_way_under_both_polar_states_meV_per_formula_unit": 16}, "r²SCAN+rVV10": {"barrier_eV_per_cell": 1.23, "barrier_over_the_lowest_uniform_one": 0.57, "rows_of_oxygen_at_the_top": {"under a fifth of the way": 0, "on their way": 4, "over four fifths of the way": 4}}, "top": {"r²SCAN+rVV10": {"a_b_c_A": [5.311, 5.087, 5.108], "volume_per_cation_site_A3": 34.5, "by_element": {"Y": {"coordination": 6.4, "bond_A": 2.273, "bader_charge_e": 2.23}, "Zr": {"coordination": 6.5, "bond_A": 2.148, "bader_charge_e": 2.67}, "O": {"coordination": 3.3, "bond_A": 2.148, "bader_charge_e": -1.34}, "Cl": {"coordination": 3.4, "bond_A": 2.581, "bader_charge_e": -0.71}}, "mean_anion_shifts_from_fluorite_A": {"tetragonal_along_a": 0.331, "polar_along_c": 0.826, "antipolar_along_c": 0.822}}, "gap_eV": {"r²SCAN+rVV10": 4.21, "HSE06": 5.29}}}, "changes": {"from": "ZrO2, stress-free", "the barrier to uniform reversal by the tetragonal structure, in meV per formula unit": {"r²SCAN+rVV10": 26.0, "r²SCAN": 24.2, "PBEsol": 21.5, "LDA": 18.8, "HSE06": 24.3, "methods_agree_on_the_sign": "yes"}, "the barrier to uniform reversal with the layers changing roles, in meV per formula unit": {"r²SCAN+rVV10": -18.6, "r²SCAN": -17.8, "HSE06": -13.1, "methods_agree_on_the_sign": "yes among these, but there is no value in PBEsol and LDA", "note": "The other case's record lists a doubt on this."}, "the barrier to uniform reversal across the cation planes, in meV per formula unit": {"r²SCAN+rVV10": -22.8, "r²SCAN": -25.9, "PBEsol": -24.8, "LDA": -22.4, "HSE06": -29.7, "methods_agree_on_the_sign": "yes"}, "the barrier on the lowest free path found, in meV per formula unit": {"r²SCAN+rVV10": -3.8, "r²SCAN": 2.0, "PBEsol": -2.5, "LDA": -0.1, "methods_agree_on_the_sign": "no", "note": "The two paths lead to different reversed states, by different routes, which the methods can rank differently. The two paths differ in kind, as only one has its rows in step at its top."}, "the polarisation that reverses by the tetragonal structure, in μC/cm²": {"r²SCAN+rVV10": -2.3, "r²SCAN": -2.6, "PBEsol": -2.5, "LDA": -2.0, "methods_agree_on_the_sign": "yes"}, "the polarisation that reverses across the cation planes, in μC/cm²": {"r²SCAN+rVV10": -4.4, "r²SCAN": -4.1, "PBEsol": -4.1, "LDA": -4.3, "methods_agree_on_the_sign": "yes"}}, "r²SCAN+rVV10_structure_at_the_top_by_the_tetragonal_structure": {"cell_A": [[10.561, 0.0, 0.0], [0.0, 10.307, 0.0], [0.0, 0.0, 10.269]], "fractional_positions": {"Y": "0.0011 0.0100 0.0196; 0.2579 0.5036 0.2765", "Zr": "0.0002 0.9761 0.5200; 0.9882 0.2213 0.2989; 0.0088 0.2192 0.7425; 0.0031 0.5614 0.0181; 0.0015 0.4875 0.5192; 0.0156 0.7514 0.2768; 0.9810 0.7490 0.7597; 0.2486 0.9979 0.2680; 0.2595 0.0034 0.7728; 0.2588 0.2479 0.0118; 0.2550 0.2525 0.5218; 0.2620 0.5005 0.7701; 0.2538 0.7614 0.0147; 0.2498 0.7422 0.5310; 0.5008 0.0005 0.0200; 0.5008 0.0015 0.5196; 0.4884 0.2493 0.2666; 0.5103 0.2478 0.7699; 0.5000 0.5026 0.0207; 0.4990 0.5042 0.5176; 0.4956 0.7533 0.2710; 0.5027 0.7515 0.7706; 0.7416 0.0023 0.2654; 0.7507 0.9977 0.7716; 0.7432 0.2476 0.0297; 0.7417 0.2532 0.5157; 0.7402 0.5010 0.2683; 0.7409 0.5013 0.7605; 0.7478 0.7597 0.0243; 0.7497 0.7428 0.5072", "O": "0.1535 0.1317 0.1511; 0.0943 0.0969 0.3962; 0.1536 0.1143 0.6391; 0.1145 0.1461 0.8880; 0.1410 0.3548 0.3996; 0.1010 0.3635 0.6453; 0.1780 0.4021 0.9084; 0.1463 0.6370 0.1403; 0.0993 0.6162 0.4010; 0.1508 0.6128 0.6465; 0.1020 0.6609 0.8928; 0.1040 0.8786 0.1552; 0.1565 0.8612 0.3966; 0.0965 0.8604 0.6439; 0.1623 0.8972 0.9008; 0.3975 0.1192 0.1432; 0.3423 0.1324 0.3903; 0.4053 0.1275 0.6435; 0.3617 0.1269 0.8919; 0.3513 0.3674 0.1390; 0.4000 0.3778 0.3969; 0.3525 0.3772 0.6410; 0.4163 0.3775 0.8876; 0.4028 0.6274 0.1435; 0.3595 0.6382 0.4021; 0.4032 0.6263 0.6466; 0.3514 0.6316 0.8939; 0.3517 0.8744 0.1458; 0.4052 0.8875 0.3900; 0.3466 0.8744 0.6463; 0.4043 0.8767 0.8955; 0.6393 0.1240 0.1454; 0.5937 0.1292 0.3950; 0.6549 0.1298 0.6472; 0.6032 0.1212 0.8954; 0.5899 0.3728 0.1448; 0.6449 0.3795 0.3969; 0.6000 0.3819 0.6453; 0.6610 0.3711 0.8920; 0.6489 0.6270 0.1425; 0.6002 0.6291 0.3947; 0.6490 0.6300 0.6423; 0.5993 0.6207 0.8896; 0.5979 0.8749 0.1437; 0.6526 0.8760 0.3942; 0.5946 0.8814 0.6471; 0.6487 0.8734 0.8941; 0.8850 0.1416 0.1518; 0.8435 0.1150 0.4000; 0.9021 0.0977 0.6414; 0.8481 0.1296 0.8877; 0.8263 0.3918 0.1399; 0.8939 0.3613 0.4027; 0.8458 0.3587 0.6486; 0.8965 0.6539 0.1443; 0.8496 0.6126 0.3935; 0.8969 0.6090 0.6436; 0.8477 0.6287 0.8939; 0.8410 0.8907 0.1428; 0.9013 0.8600 0.3981; 0.8424 0.8597 0.6444; 0.8953 0.8730 0.8881", "Cl": "0.0782 0.3755 0.1420; 0.9225 0.3770 0.8973"}}, "notes_on_the_results": {"doubts": ["In PBEsol the band with the layers changing roles settled on another way than in r²SCAN+rVV10, so its top (62.5 meV per formula unit) isn't counted as this route's barrier.", "In LDA the band with the layers changing roles settled on another way than in r²SCAN+rVV10, so its top (67.4 meV per formula unit) isn't counted as this route's barrier.", "In r²SCAN+rVV10 the band with the layers changing roles turns sharply at its highest image, which thus wasn't climbing when the band ended. So that barrier is only that image's height, and may be no saddle's."]}, "run_times": ["tighter r²SCAN+rVV10 relaxations of the phases in our DFT code, 13 runs (96 atoms): 52 to 78 s each on 8 vCPUs (AMD EPYC 9755).", "one route's r²SCAN+rVV10 relaxations and elastic bands in our DFT code, with starts and steps from PET-MAD, 5 runs (96 atoms): 645 to 1,109 s each on 8 vCPUs (AMD EPYC 9755).", "a search for paths with PET-MAD, and its r²SCAN+rVV10 saddles in our DFT code, 4 runs (96 atoms): 833 to 1,456 s each on 16 vCPUs (Intel Xeon, Intel Xeon 6975P-C).", "r²SCAN+rVV10 single points in our DFT code, with a search for lower electronic states and Bader charges (96 atoms): 1,047 s on 8 vCPUs (AMD EPYC).", "the phases, bands and saddle relaxed again in r²SCAN, in our DFT code, with steps from PET-MAD (96 atoms): 1,275 s on 8 vCPUs (AMD EPYC).", "tighter r²SCAN relaxations of the phases in our DFT code (96 atoms): 314 s on 8 vCPUs (AMD EPYC).", "r²SCAN single points in our DFT code, with a search for lower electronic states (96 atoms): 540 s on 8 vCPUs (AMD EPYC).", "the phases, bands and saddle relaxed again in PBEsol, in our DFT code, with steps from PET-MAD (96 atoms): 1,638 s on 8 vCPUs (AMD EPYC).", "tighter PBEsol relaxations of the phases in our DFT code (96 atoms): 163 s on 8 vCPUs (AMD EPYC).", "PBEsol single points in our DFT code, with a search for lower electronic states (96 atoms): 134 s on 8 vCPUs (AMD EPYC).", "the phases, bands and saddle relaxed again in LDA, in our DFT code, with steps from PET-MAD (96 atoms): 2,007 s on 8 vCPUs (AMD EPYC).", "tighter LDA relaxations of the phases in our DFT code (96 atoms): 108 s on 8 vCPUs (AMD EPYC).", "LDA single points in our DFT code, with a search for lower electronic states (96 atoms): 101 s on 8 vCPUs (AMD EPYC).", "HSE06 single points in our DFT code, with a search for lower electronic states, 3 runs (96 atoms): 19 to 86 s each on one H100.", "r²SCAN+rVV10 single points in our DFT code, with a search for lower electronic states and Berry phases (96 atoms): 2,273 s on 8 vCPUs (AMD EPYC 9755).", "r²SCAN single points in our DFT code, with a search for lower electronic states and Berry phases (96 atoms): 1,203 s on 8 vCPUs (AMD EPYC).", "PBEsol single points in our DFT code, with a search for lower electronic states and Berry phases (96 atoms): 362 s on 8 vCPUs (AMD EPYC).", "LDA single points in our DFT code, with a search for lower electronic states and Berry phases (96 atoms): 299 s on 8 vCPUs (AMD EPYC).", "r²SCAN+rVV10 single points in our DFT code, with a search for lower electronic states, 3 runs (96 atoms): 152 to 223 s each on 8 vCPUs (AMD EPYC 9755)."]}